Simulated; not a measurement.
{"formula": "BaAg2SnSe2S2", "space_group": "C2", "property": "piezoelectric response", "method": {"name": "r²SCAN+rVV10, from the Berry phases and stresses of strained cells, the Born charges and the vibrations at Γ, at 0 K, with the response to a field in r²SCAN", "program": "dft", "known_error": "In our tests of r²SCAN on three crystals like wurtzite, d₃₃ was 2 to 20% from the measured one, and a soft crystal's coefficients, or those whose electrons' and atoms' parts largely cancel, can be much further off."}, "notes": ["The coefficients are the independent ones of one domain, in Voigt's notation, with x along a and y in the plane of a and b. e is for a held strain, and d for a free crystal. Both change sign in the inverted crystal.", "The values leave out spin–orbit coupling.", "The remaining notes are on the crystal's structure and ground state.", "r²SCAN+rVV10 puts Cu's and Ag's filled d levels too high, so such a compound's gap is typically 0.6 to 1.1 eV too narrow, and can close."], "structure": {"cell": {"a": 9.968, "b": 8.215, "c": 7.001, "beta": 132.87}, "sites": [["Ag", "2a", 0, 0, 0], ["Ag", "2a", 0, 0.3648, 0], ["Ba", "2b", 0, 0.6959, 0.5], ["Sn", "2b", 0, 0.2025, 0.5], ["Se", "4c", 0.2031, 0.0254, 0.9035], ["S", "4c", 0.1897, 0.369, 0.4825]], "relaxed_in": "r²SCAN+rVV10", "starting_structure": "a calculated one from the Open Quantum Materials Database"}, "values": {"largest_longitudinal_e_C_per_m2": 0.28, "largest_longitudinal_d_pC_per_N": 8.2, "largest_shear_d_pC_per_N": 15.3, "size_of_hydrostatic_d_pC_per_N": 4.3, "largest_longitudinal_g_mV_m_per_N": 72.8, "largest_thickness_coupling_k2_percent": 1.4, "largest_shear_thickness_coupling_k2_percent": 2.2, "largest_clamped_film_e31f_C_per_m2": 0.25, "largest_harvesting_figure_GPa": 0.61, "e_C_per_m2": {"e14": -0.02, "e16": 0.17, "e21": 0.3, "e22": 0.13, "e23": 0.02, "e25": -0.01, "e34": -0.04, "e36": 0.11}, "d_pC_per_N": {"d14": -0.2, "d16": 14.1, "d21": 5.0, "d22": 1.6, "d23": -2.3, "d25": 2.4, "d34": -1.6, "d36": 9.2}, "elastic_constants_GPa": {"C11": 73.3, "C12": 24.4, "C13": 33.8, "C22": 49.6, "C23": 26.8, "C33": 73.6, "C44": 17.7, "C55": 15.6, "C66": 12.2, "C15": -12.4, "C25": -2.8, "C35": -9.1, "C46": -0.8}}, "ground_state": {"method": "r²SCAN+rVV10", "program": "dft", "energy_above_hull_meV_per_atom": 6, "magnetic_order": "none"}, "notes_on_the_results": {"notes": ["The longitudinal e is largest in size along (x, y, z) = (0.76, 0.65, 0.10), at +0.28 C/m². Of that, −0.27 comes from the electrons with the atoms held, and +0.55 from the atoms' shifts.", "A plate's most nearly longitudinal thickness vibration has a coupling k² of up to 1.4%, with the plate's normal along (x, y, z) = (0.68, 0.72, 0.14). Along it, the static permittivity with the cell held is 12.0, and the stiffness against stretching is 52 GPa. A shear thickness vibration's k² is up to 2.2%, with the normal along (x, y, z) = (0.99, 0.00, 0.15). Its motion is along (x, y, z) = (0.00, 1.00, 0.00), with an e of 0.18 C/m² in size and a stiffness at zero field of 12.1 GPa. The static permittivity along that normal is 13.7.", "In a film that its substrate holds in the plane, the transverse coefficient e₃₁,f, which is the charge on its faces for a stretch in the plane, is up to 0.25 C/m² in size, with the film's normal along (x, y, z) = (0.00, 0.76, 0.65). With that normal, e₃₁,f is +0.25 C/m² for a stretch along (x, y, z) = (0.95, 0.20, −0.24), against +0.05 for one across that. Of the +0.25, −0.23 comes from the electrons with the atoms held, and +0.48 from the atoms' shifts. The harvesting figure e₃₁,f²/ε is up to 0.61 GPa, with the normal along (x, y, z) = (−0.03, 0.90, 0.44), where the film's relative permittivity is 11.3.", "In size, the largest longitudinal d is 8.2 pC/N, along (x, y, z) = (0.78, 0.60, 0.18). The largest voltage coefficient g of a plate with electrodes on its faces, which is d over the free crystal's permittivity, both along its normal, is 72.8 mV m/N, along (x, y, z) = (0.76, 0.64, 0.10). The largest shear coefficient of any cut is 15.3 pC/N in size, with the field along (x, y, z) = (0.97, 0.00, 0.26), and the shear in a plane that contains the field. The hydrostatic coefficient, which is the polarisation that an equal pressure on all sides gives, is 4.3 pC/N in size. For a field along the polar axis, in whichever sense gives the larger result, the least of the three principal strain coefficients is −2.5 pC/N."]}, "run_times": {"this_property": ["r²SCAN+rVV10 finite-difference Γ-point phonons with their ground state (8 atoms, 5×5×5 k-mesh): 3.4 min on 16 vCPUs (Intel Xeon).", "r²SCAN DFPT permittivity and Born charges with their ground state (8 atoms, 5×5×5 k-mesh, further k-points of its own for the field's response): 64 s on 16 vCPUs (Intel Xeon).", "r²SCAN+rVV10 single point with Berry-phase polarisation, 9 runs (8 atoms, 7×7×7 k-mesh): 18 to 28 s each on 16 vCPUs, summing to 3.3 min.", "Together these used 2.1 vCPU-hours."]}}